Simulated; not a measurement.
{"formula": "C6H4CoN4O2", "space_group": "P2_12_12_1", "property": "effective masses", "method": {"name": "r²SCAN+rVV10 without spin–orbit coupling or phonons, as the bare bands' conductivity masses, averaged over each edge's carriers at 300 K", "program": "The DFT code and BoltzTraP2 26.3.1"}, "notes": ["A carrier's mass is the harmonic mean over directions.", "The distance to the next band is the least at one k-point, among the states within 0.1 eV of the edge.", "The moments are held in their order, which a real crystal may have lost at 300 K. Another order, even of nearly the same energy, can halve or double a heavy mass.", "Values are capped at 50 mₑ. A heavier mass is only rough, and the interpolation's noise can make it far too light.", "Coordinates of k are in the reciprocal axes of the conventional cell.", "The remaining notes are on the crystal's structure and ground state.", "r²SCAN makes azides too stable beside N₂. So an azide can seem stable though the real one would release energy by giving off N₂.", "Without a U, the gap in r²SCAN+rVV10 of a compound with moments on an open d shell can be several times too narrow.", "r²SCAN+rVV10 can choose the wrong magnetic order, or give one to a crystal that really has none."], "caution": "Some of these results are doubtful; see the notes after them.", "values": {"electron_mass_mₑ": "over 50", "electron_masses_by_direction_mₑ": {"along a": 34, "along c": "over 50", "along b": "over 50"}, "electron_density_of_states_mass_mₑ": 16, "effective_density_of_conduction_states_at_300_K_per_cm3": 1.6e+21, "conduction_bottom_at": "zone-boundary point k = (0, 0.5, 0.5)", "distance_to_the_next_conduction_band_of_its_spin_eV": 0.0, "hole_mass_mₑ": 24, "hole_masses_by_direction_mₑ": {"along a": 7.9, "along b": "over 50", "along c": "over 50"}, "hole_density_of_states_mass_mₑ": 12, "effective_density_of_valence_states_at_300_K_per_cm3": 1e+21, "valence_top_at": "zone-boundary point k = (0, 0, 0.5)", "distance_to_the_next_valence_band_of_its_spin_eV": 0.03}, "structure": {"cell": {"a": 5.948, "b": 9.765, "c": 12.542}, "sites": [["Co", "4a", 0.1901, 0.1797, 0.4924], ["C", "4a", 0.0214, 0.5411, 0.4873], ["C", "4a", 0.0599, 0.6431, 0.8144], ["C", "4a", 0.0532, 0.609, 0.698], ["C", "4a", 0.0991, 0.0125, 0.8391], ["C", "4a", 0.178, 0.6384, 0.5179], ["C", "4a", 0.1967, 0.6718, 0.6251], ["O", "4a", 0.0935, 0.0912, 0.6281], ["O", "4a", 0.2123, 0.7217, 0.846], ["N", "4a", 0.1151, 0.6853, 0.0743], ["N", "4a", 0.1125, 0.9773, 0.9421], ["N", "4a", 0.1383, 0.6739, 0.1697], ["N", "4a", 0.1616, 0.6606, 0.2596], ["H", "4a", 0.0031, 0.5105, 0.4047], ["H", "4a", 0.2097, 0.9598, 0.7843], ["H", "4a", 0.18, 0.2548, 0.153], ["H", "4a", 0.2159, 0.3151, 0.9579]], "relaxed_in": "r²SCAN+rVV10", "starting_structure": "a measured one from the Crystallography Open Database"}, "ground_state": {"method": "r²SCAN+rVV10", "program": "dft", "energy_above_hull_meV_per_atom": 276, "magnetic_order": "antiferromagnetic"}, "notes_on_the_results": {"notes": ["The conduction band comes within 0.02 eV of its bottom at the zone-boundary point k = (0, 0.5, 0) too.", "Electrons, whose edge lies at the zone-boundary point k = (0, 0.5, 0.5): 34.4 mₑ along a, 69 along c and 520 along b, with a harmonic mean of 66. Their band comes within 0.02 eV of that edge at the zone-boundary point k = (0, 0.5, 0), where the gap counts as direct. Their density-of-states mass, with all bands and valleys, is 16.3 mₑ. At the edge's own wavevector, the next band of its spin lies 0.05 eV higher. Among the states within 0.1 eV of the edge, that vertical distance falls to zero.", "The valence band comes within 0.02 eV of its top at the zone-boundary point k = (0, 0.5, 0) too.", "Holes, whose edge lies at the zone-boundary point k = (0, 0, 0.5): 7.89 mₑ along a, over 1500 along b and over 1500 along c, with a harmonic mean of 23.5. Their band comes within 0.02 eV of that edge at the zone-boundary point k = (0, 0.5, 0), where the gap counts as direct. Their density-of-states mass, with all bands and valleys, is 12.0 mₑ. At the edge's own wavevector, the next band of its spin lies 0.11 eV lower. Among the states within 0.1 eV of the edge, that vertical distance falls to about 0.03 eV.", "HSE06 puts the conduction bottom at zone-boundary point k = (0.5, 0, 0.5), so the electrons' masses may differ from these.", "HSE06 puts the valence top at Γ, so the holes' masses may differ from these.", "The gap of these bands, 1.65 eV, is well under HSE06's, 3.79, but HSE06 can overstate the gaps of such compounds, so either may be the nearer.", "The remaining notes are on the crystal's structure and ground state.", "Its volume ends 6% smaller than in the measured structure from which it began."], "on_the_method": {"known_error": "We have no test on magnets or on bands as narrow as its electrons' and holes', whose masses depend strongly on the functional, and whose real carriers often hop as small polarons."}}, "run_times": {"this_property": ["r²SCAN+rVV10 single point with band energies, 5 runs (68 atoms, 60 k-points, spin-polarised): from 75 s (bands at 2 k-points) to 6.1 min (bands at 320 k-points) on 16 vCPUs (AMD EPYC), summing to 15 min.", "BoltzTraP2, band interpolation and Boltzmann transport (68 atoms, 18 bands, 63 irreducible k-points): 4 s on 4 vCPUs (Intel Xeon).", "Together these used 4.0 vCPU-hours."]}}